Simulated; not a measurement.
{"formula": "Ba6Sc2Al4O15", "space_group": "P2/c", "property": "point defect", "of": {"defect": "Ba vacancy", "site": ["Ba", "4g", 0.0276, 0.2475, 0.5884]}, "method": {"name": "DD-RSH-CAM supercell at one k-point, with the atoms held where r²SCAN left them after a search in PBEsol, and corrected for its size", "program": "VASP 6.6.1, with our DFT code for the band gap and the permittivities, and pydefect 0.10.1 for the correction"}, "notes": ["VASP then ran DD-RSH-CAM on four of the defect's structures and on the perfect cell, with the atoms held. Those are the states that were stable in r²SCAN or might become so, and the hybrid hasn't tested any other charge. The valence-band top is the perfect cell's highest level, moved by r²SCAN's step from its k-point to the true top, and the gap of 6.9 eV is DD-RSH-CAM's by our DFT code. DD-RSH-CAM's share of exact exchange falls from 100% at short range to 28% at long range, which is the inverse of the crystal's electronic permittivity, and is half way between at 0.3 Å.", "At a charge of 0 or above, the vacancy's holes can bond the anions around it in many ways. So further starting structures brought those anions together, or moved one towards the empty site. The most promising new structures, if any, were also relaxed in r²SCAN, and count where it finds them clearly lower. A still lower one isn't ruled out.", "Only the nearest neighbours are listed, so longer bonds may be left out.", "The remaining notes are on the crystal's structure and ground state.", "The gap in r²SCAN is typically 20 to 30% too narrow, by our tests."], "caution": "Some of these results are doubtful; see the notes after them.", "values": {"host_band_gap_eV": 6.91, "stable_charges": [0, -1, -2], "transition_levels": [{"charges": "0/-1", "above_valence_band_eV": 2.38, "below_conduction_band_eV": 4.53}, {"charges": "-1/-2", "above_valence_band_eV": 2.41, "below_conduction_band_eV": 4.5}]}, "structure": {"cell": {"a": 7.756, "b": 5.769, "c": 18.067, "beta": 92.02}, "sites": [["Ba", "2e", 0, 0.2347, 0.25], ["Ba", "2f", 0.5, 0.1926, 0.25], ["Ba", "4g", 0.0276, 0.2475, 0.5884], ["Ba", "4g", 0.4987, 0.2533, 0.5806], ["Sc", "4g", 0.2515, 0.2496, 0.4114], ["Al", "4g", 0.2226, 0.2581, 0.7715], ["Al", "4g", 0.2492, 0.2485, 0.0535], ["O", "2e", 0, 0.7205, 0.25], ["O", "4g", 0.0563, 0.2597, 0.1037], ["O", "4g", 0.2366, 0.0038, 0.4965], ["O", "4g", 0.238, 0.4933, 0.9923], ["O", "4g", 0.2444, 0.023, 0.8347], ["O", "4g", 0.2658, 0.4843, 0.3213], ["O", "4g", 0.3174, 0.1839, 0.6902], ["O", "4g", 0.4674, 0.251, 0.0889]], "relaxed_in": "r²SCAN", "starting_structure": "a guess, made by putting other elements into another crystal's structure, and relaxing or resizing it with learned potentials"}, "ground_state": {"method": "r²SCAN", "program": "our DFT code", "energy_above_hull_meV_per_atom": 0, "magnetic_order": "none"}, "notes_on_the_results": {"notes": ["Charges from +2 to −2 were calculated, in a supercell of 108 atoms whose images lie 9.7 Å apart. There, at one mean-value k-point, away from Γ, VASP relaxed 58 defect structures with PBEsol, and then, with r²SCAN, the best at each charge that the defect held. A relaxation stops, often at its first step in the second functional, once it is predicted to gain under 4 meV more in the first or 8 meV in the second, and that gain is counted. One that runs out of steps may have up to 50 meV left. The size correction (after Kumagai and Oba) uses a static permittivity of 15 to 23 by axis. Of three sites it is on the one that is lowest at a charge of −2, by 0.00 and 0.16 eV in PBEsol. Its other charges were started only there, and on another site its levels may differ. Of the four sites that Ba has, only three were calculated.", "As the Fermi level rises through the gap, the defect's charge goes from 0 to −1, then −2. (0/−1) lies 2.38 eV above the valence-band top and 4.53 eV below the conduction-band bottom. (−1/−2) lies 2.41 eV above the valence-band top and 4.50 eV below the conduction-band bottom. No positive state was found to be stable in the gap.", "Counting from the valence-band top, the study from r²SCAN's energies, in HSE06's gap of 5.4 eV, has (0/−1) at 1.10 eV; (−1/−2) at 1.29 eV. That puts (0/−1) 4.27 eV and (−1/−2) 4.08 eV below HSE06's conduction-band bottom.", "At a charge of −2, its 10 nearest O (at first 2.75 to 3.24 Å away) move by up to 0.6 Å outwards and 0.1 Å inwards, and its 2 nearest Al (at first 3.24 to 3.29 Å away) move about 0.1 Å inwards. At a charge of −1, with one unpaired electron and 93% of the atoms' spin on two O, one O atom nearby moves 1.0 Å away from the site, and then has 1 Al at 1.76 Å and 1 Ba at 2.60 Å. At a charge of 0, one O atom nearby moves 1.4 Å towards the site, and then has 2 Al at 1.80 Å, while one other O atom moves 1.1 Å, and two O have formed a bond of 1.52 Å.", "At a charge of 0, DD-RSH-CAM leaves a force of 1.3 eV/Å, net of any in the perfect cell, on an atom, so that state might gain up to some tenths of an eV by relaxing.", "The charge −1 is stable by only 0.02 eV, which is within this method's error, so it may not be stable at all. In our tests on nine oxides of Zn, Cd or main-group metals, DD-RSH-CAM's gap was always wider than the measured one, by 0.7 eV on average. So this gap may be too wide, and levels may lie nearer one edge or both than is given."], "on_the_method": {"known_error": "This sort of defect wasn't checked systematically, but donors' levels deeper than 0.1 eV were 0.4 eV from measured ones on average, and anion vacancies' 0.2 eV."}}, "run_times": {"this_property": ["Our DFT code, r²SCAN DFPT permittivity and Born charges with their ground state (54 atoms, 12 k-points, further k-points of its own for the field's response): 30 s on 16 vCPUs (AMD EPYC).", "Our DFT code, RPA@r²SCAN dielectric matrix at one q-point with its ground state (54 atoms, 2 k-points, 3,370 empty bands, 100 eV screening cutoff): 3.1 min on 16 vCPUs (AMD EPYC).", "Our DFT code, DD-RSH-CAM single point (54 atoms, 8 k-points): 3.9 min on 32 vCPUs (Intel Xeon).", "Our DFT code, DD-RSH-CAM's screened stand-in single point with band energies (54 atoms, 8 k-points, bands at 1 k-point): 5.4 min on 32 vCPUs (Intel Xeon).", "Our DFT code, r²SCAN single point (54 atoms, 12 k-points): 7 s on 16 vCPUs (AMD EPYC).", "Our DFT code, HSE06 single point with band energies (54 atoms, 8 k-points, bands at 1 k-point): 4.2 min on 32 vCPUs (Intel Xeon).", "Our DFT code, r²SCAN single point with band energies (54 atoms, 30 k-points, bands at 4 k-points): 17 s on 16 vCPUs (Intel Xeon).", "Our DFT code, r²SCAN DFPT Γ-point phonons, permittivity and Born charges with their ground state (54 atoms, 12 k-points, further k-points of its own for the field's response): 2.6 min on 16 vCPUs (AMD EPYC).", "pydefect, finite-size charge corrections, 50 runs: 2 to 13 s each on 4 vCPUs, summing to 3.0 min.", "Its runs, timed or not, include those on the perfect crystal, and the semilocal search for the defect's structures."]}}